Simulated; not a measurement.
{"subject": "A step of wet etching: the Ge–N bond of Ge(OH)₃–NHGe(OH)₃, attacked in water by HF₂⁻, with 3 further water molecules", "context": "The cluster is a free molecule that stands for one site of the oxidised surface of a nitride of Ge, with no lattice to hold it. The etchant is met in buffered and dilute HF. Clusters and etchants are crossed systematically, so this needn't be a workable etch, and one step's rate isn't a film's etch rate.", "cluster_smiles": "[OH][Ge]([OH])([OH])[NH:2][Ge:1]([OH])([OH])[OH]", "etchant_smiles": "[F-:3].F", "numbered_atoms": "1 is the centre, 2 leaves it, and 3 or an atom like it attacks. Protons on N, O, S and halogens are free to move, so the names are of the starting forms.", "total_charge": -1, "method": {"search": "A learned potential (OrbMol-v2), with a correction for the solvent that we fitted to DFT, searched at random for the complexes, intermediates and saddles, with protons passing directly or by way of the other molecules. It kept only paths on which the named etchant breaks the named bond, though a water may bind the centre too, and which leave the cluster's other bonds whole. So an attack by another of the molecules, on another bond or on a capping group may be faster. Most of that search ran on a quicker network that we taught to copy the potential, which then refined the lowest. All structures are closed shells, so no path by way of radicals, or of the solid's own electrons and holes, was searched.", "structures_and_vibrations": "B3LYP-D4 in PySCF, in a C-PCM continuum of water with SMD's radii (but at least 2 Å for metals), then converged the lowest candidates, followed each saddle downhill to both its ends by relaxations in short steps, and gave the vibrations, by differences of its forces. Its basis is def2-SVP on H to F, and def2-TZVP on heavier atoms without the main groups' f functions, with diffuse functions on N, chalcogens and halogens. Every structure, vibration and energy here is from DFT or beyond. ", "energies": "Final energies are single points by PySCF, in the def2-TZVPD basis with density fitting, in SMD's continuum of water at 25 °C, with SMD18's radii for Br and I and at least 2 Å for each metal. Elements past Kr have def2's scalar-relativistic core potentials, and there is no other relativity, no spin–orbit coupling and no counterpoise correction. The second continuum is C-PCM, with 1.2 times the van der Waals radii (1.32 Å for H, and at least 2.4 Å for metals) and no surface tensions. The values in a vacuum are on the same structures. There most ions with two or more negative charges don't bind their last electrons, which only the basis holds in. CCSD(T) is a composite estimate of its basis limit in a vacuum, with ωB97M-V's solvation energy added: Hartree–Fock in quadruple zeta, MP2's correlation extrapolated from triple and quadruple zeta (both by PySCF), and Psi4's DLPNO-CCSD(T) less its local MP2 in triple zeta, with its normal cut-offs, but for a tight one on pairs and looser ones on triples. The bases are jun-cc-pV(n+d)Z for H, B to F and Al to Cl, cc-pwCVnZ for the d block, and aug-cc-pwCVnZ less its highest diffuse shell for the heavier p block, with core potentials from Cu on. The d block's outer cores and the heavier p block's d shells are correlated, and other cores are frozen. On 14 small reactions of ours, the local approximation was 0.014 eV (0.6% of their mean size) from canonical CCSD(T) on average, and at most 0.04 eV (3%), and bound every complex a little too weakly.", "charges_and_bond_orders": "Charges, Wiberg's bond orders (both in intrinsic atomic orbitals) and frontier levels are ωB97M-V's in SMD. Atoms are numbered by their lines in that point's own structure, and angles are in degrees.", "free_energies": "A free energy adds to each method's energy the zero-point and thermal terms of a rigid rotor and harmonic oscillator, with Grimme's free-rotor entropy for soft modes, at 1 mol/L. Each state is the lowest arrangement that was found for it, with no symmetry number or entropy of conformers, so values are for one bond. Changes of conformer and of hydrogen bonds, the moves of protons away from an intermediate's centre or within the reactants' and products' complexes, and a metal's uptake of water are all taken to be fast.", "barriers_and_rates": "The barrier is the largest rise in free energy along the path, from the separate reactants, their complex, or any intermediate that is reached before that rise's top. B3LYP-D4, with estimated thermal terms, judges which minima off the path are so reached. But where such a minimum seemed deep enough to raise the barrier, and its way in lay within about 30 kJ/mol of that top, ωB97M-V at 25 °C settles it for all methods. Every method's barrier is along the path that is lowest by ωB97M-V, which needn't be its own lowest. Rates are Eyring's, with no tunnelling or recrossing. The continuum is that of pure water at 25 °C at every temperature, which is a rough stand-in for a hot or concentrated bath, and its own entropy is counted in the energy. Bringing molecules together costs a gas's entropy here, so a barrier from the separate reactants probably grows too fast with temperature, by roughly 15 kJ/mol in 100 K, and these rates give no reliable activation energy."}, "known_errors": "These calculations missed their check against measurements, in every method. On 31 measured rates of molecules in water, ωB97M-V's barriers are 13 kJ/mol (17%) off on average, which is over a hundredfold in rate. It orders 49 of 53 clearly different pairs of molecules' rates rightly, but its differences are about as far off as the measured ones are large. Against 19 etch rates of Si, Ge and their compounds, each taken as one site's barrier, it's 27 kJ/mol (30%) off, and orders only 16 of 21 clear pairs rightly, so it doesn't predict selectivities. Its 22 activation energies are 30 kJ/mol (51%) too low on average. No molecule tested an oxidation, fluoride's attack on Si, or any bond of Si or Ge but Si–O, and nothing tested HfO₂, ZrO₂, a low-k film or any III–V compound but AlN. In our own tests, three new searches in place of the one, with an earlier and less thorough way of following them up, moved 102 barriers by 4 kJ/mol (6%) on average, 13 of them by over 10, and by at most 26. Converging and vibrating the structures again in a triple-zeta basis on every atom moved 21 smaller cases' barriers by 1.2 kJ/mol (1.4%) on average, and by at most 4. The forces leave out the grid's response. Adding it, on a finer grid, moved 34 structures' free energies by 0.3 kJ/mol on average (0.4% of a typical barrier), and by at most 3.", "separate_reactants": {"about": "The zero of every level is the cluster alone at 1 mol/L, and the etchant together with its waters at 1 mol/L, each in the continuum. The etchant's waters are arranged as in a further search, for forms with fewer hydrogen bonds, whose softer vibrations lower the free energy. ", "cluster": {"centre": "Ge6", "centre's_charge": 1.75, "centre's_neighbours": [{"atoms": "Ge6–N5", "group": "NH(Ge), which leaves", "length_ang": 1.818, "bond_order": 0.82, "charge": -1.1, "hydrogen_bonds_accepted": 0}, {"atoms": "Ge6–O7", "group": "OH", "length_ang": 1.779, "bond_order": 0.77, "charge": -0.89, "hydrogen_bonds_accepted": 0, "angle_from_the_leaving_atom": 110}, {"atoms": "Ge6–O8", "group": "OH", "length_ang": 1.785, "bond_order": 0.76, "charge": -0.88, "hydrogen_bonds_accepted": 0, "angle_from_the_leaving_atom": 115}, {"atoms": "Ge6–O9", "group": "OH", "length_ang": 1.782, "bond_order": 0.76, "charge": -0.88, "hydrogen_bonds_accepted": 0, "angle_from_the_leaving_atom": 108}], "highest_filled_eV": -10.398, "lowest_empty_eV": 0.372}, "etchant_with_its_waters": {"molecules": "HF₂⁻ + 3 H₂O", "highest_filled_eV": -11.33, "imaginary_modes_counted_as_real_per_cm": ["52i"]}}, "mechanism": "associative: the centre takes a new group, and the bond breaks afterwards", "lowest_path_found": [{"point": "the reactants' complex", "molecules": "Ge₂H₈NO₆⁺ + 2 F⁻ + 3 H₂O", "free_energy_at_25_C_kJ_per_mol": {"ωB97M-V": 30.8, "PBE0-D3(BJ)": 15.2, "r²SCAN-D4": 2.8, "LC-ωPBE-D3(BJ)": 32.9, "ωB97M-V in C-PCM": 38.4}, "energy_without_thermal_terms_by_ωB97M-V_kJ_per_mol": -71.7, "centre": "Ge6", "centre's_charge": 1.75, "centre's_neighbours": [{"atoms": "Ge6–N5", "group": "NH₂(Ge), which leaves", "length_ang": 1.944, "bond_order": 0.59, "charge": -0.92, "hydrogen_bonds_accepted": 0}, {"atoms": "Ge6–O7", "group": "OH", "length_ang": 1.753, "bond_order": 0.85, "charge": -0.89, "hydrogen_bonds_accepted": 0, "angle_from_the_leaving_atom": 109}, {"atoms": "Ge6–O8", "group": "OH", "length_ang": 1.752, "bond_order": 0.86, "charge": -0.88, "hydrogen_bonds_accepted": 0, "angle_from_the_leaving_atom": 107}, {"atoms": "Ge6–O9", "group": "OH", "length_ang": 1.77, "bond_order": 0.79, "charge": -0.86, "hydrogen_bonds_accepted": 1, "angle_from_the_leaving_atom": 107}]}, {"point": "saddle 1", "what": "Between the two ends of its descents, Ge6–F11 forms.", "unstable_mode_per_cm": "106i", "that_mode_mostly_changes": ["Ge6–F11"], "free_energy_at_25_C_kJ_per_mol": {"ωB97M-V": 27.2, "PBE0-D3(BJ)": 28.0, "r²SCAN-D4": 17.0, "LC-ωPBE-D3(BJ)": 36.6, "ωB97M-V in C-PCM": 17.5}, "energy_without_thermal_terms_by_ωB97M-V_kJ_per_mol": -57.6, "note": "By ωB97M-V, with the thermal terms, it lies under a neighbouring minimum, and so is no barrier from that side.", "centre": "Ge6", "centre's_charge": 1.72, "centre's_neighbours": [{"atoms": "Ge6–N5", "group": "NH(Ge), which leaves", "length_ang": 1.81, "bond_order": 0.83, "charge": -1.09, "hydrogen_bonds_accepted": 0}, {"atoms": "Ge6–O7", "group": "OH", "length_ang": 1.803, "bond_order": 0.71, "charge": -0.85, "hydrogen_bonds_accepted": 1, "angle_from_the_leaving_atom": 115}, {"atoms": "Ge6–O8", "group": "OH", "length_ang": 1.813, "bond_order": 0.69, "charge": -0.85, "hydrogen_bonds_accepted": 1, "angle_from_the_leaving_atom": 101}, {"atoms": "Ge6–O9", "group": "OH", "length_ang": 1.785, "bond_order": 0.77, "charge": -0.87, "hydrogen_bonds_accepted": 0, "angle_from_the_leaving_atom": 119}, {"atoms": "Ge6–F11", "group": "F", "length_ang": 2.46, "bond_order": 0.14, "charge": -0.64, "hydrogen_bonds_accepted": 1, "angle_from_the_leaving_atom": 79}]}, {"point": "intermediate 1", "what": "an adduct", "molecules": "Ge₂H₇NO₆F⁻ + HF + 3 H₂O", "free_energy_at_25_C_kJ_per_mol": {"ωB97M-V": 6.9, "PBE0-D3(BJ)": 9.6, "r²SCAN-D4": -6.9, "LC-ωPBE-D3(BJ)": 17.2, "ωB97M-V in C-PCM": -3.3}, "energy_without_thermal_terms_by_ωB97M-V_kJ_per_mol": -84.9, "centre": "Ge6", "centre's_charge": 1.72, "centre's_neighbours": [{"atoms": "Ge6–N5", "group": "NH(Ge), which leaves", "length_ang": 1.83, "bond_order": 0.79, "charge": -1.09, "hydrogen_bonds_accepted": 0}, {"atoms": "Ge6–O7", "group": "OH", "length_ang": 1.815, "bond_order": 0.69, "charge": -0.86, "hydrogen_bonds_accepted": 1, "angle_from_the_leaving_atom": 121}, {"atoms": "Ge6–O8", "group": "OH", "length_ang": 1.915, "bond_order": 0.52, "charge": -0.8, "hydrogen_bonds_accepted": 1, "angle_from_the_leaving_atom": 91}, {"atoms": "Ge6–O9", "group": "OH", "length_ang": 1.803, "bond_order": 0.73, "charge": -0.88, "hydrogen_bonds_accepted": 0, "angle_from_the_leaving_atom": 122}, {"atoms": "Ge6–F10", "group": "F", "length_ang": 1.921, "bond_order": 0.42, "charge": -0.62, "hydrogen_bonds_accepted": 1, "angle_from_the_leaving_atom": 91}]}, {"point": "saddle 2", "what": "Between the two ends of its descents, H25 moves from O13 to N5.", "unstable_mode_per_cm": "814i", "that_mode_mostly_changes": ["N5–H25", "O13–H25"], "free_energy_at_25_C_kJ_per_mol": {"ωB97M-V": 32.6, "PBE0-D3(BJ)": 24.9, "r²SCAN-D4": 4.6, "LC-ωPBE-D3(BJ)": 37.9, "ωB97M-V in C-PCM": 24.6}, "energy_without_thermal_terms_by_ωB97M-V_kJ_per_mol": -60.1, "centre": "Ge6", "centre's_charge": 1.72, "centre's_neighbours": [{"atoms": "Ge6–N5", "group": "NH(Ge), which leaves", "length_ang": 1.905, "bond_order": 0.65, "charge": -1.01, "hydrogen_bonds_accepted": 1}, {"atoms": "Ge6–O7", "group": "OH", "length_ang": 1.872, "bond_order": 0.58, "charge": -0.87, "hydrogen_bonds_accepted": 1, "angle_from_the_leaving_atom": 90}, {"atoms": "Ge6–O8", "group": "OH", "length_ang": 1.803, "bond_order": 0.75, "charge": -0.88, "hydrogen_bonds_accepted": 0, "angle_from_the_leaving_atom": 122}, {"atoms": "Ge6–O9", "group": "OH", "length_ang": 1.821, "bond_order": 0.69, "charge": -0.86, "hydrogen_bonds_accepted": 1, "angle_from_the_leaving_atom": 114}, {"atoms": "Ge6–F10", "group": "F", "length_ang": 1.892, "bond_order": 0.46, "charge": -0.66, "hydrogen_bonds_accepted": 0, "angle_from_the_leaving_atom": 89}], "other_changing_bonds": [{"atoms": "N5–H25", "length_ang": 1.352, "bond_order": 0.38}, {"atoms": "O13–H25", "length_ang": 1.174, "bond_order": 0.46}]}, {"point": "intermediate 2", "what": "an adduct", "molecules": "Ge₂H₈NO₆F + F⁻ + 3 H₂O", "free_energy_at_25_C_kJ_per_mol": {"ωB97M-V": -11.8, "PBE0-D3(BJ)": -12.8, "r²SCAN-D4": -30.0, "LC-ωPBE-D3(BJ)": -2.6, "ωB97M-V in C-PCM": -15.8}, "energy_without_thermal_terms_by_ωB97M-V_kJ_per_mol": -114.2, "centre": "Ge6", "centre's_charge": 1.74, "centre's_neighbours": [{"atoms": "Ge6–N5", "group": "NH₂(Ge), which leaves", "length_ang": 2.064, "bond_order": 0.46, "charge": -0.9, "hydrogen_bonds_accepted": 0}, {"atoms": "Ge6–O7", "group": "OH", "length_ang": 1.781, "bond_order": 0.77, "charge": -0.89, "hydrogen_bonds_accepted": 0, "angle_from_the_leaving_atom": 96}, {"atoms": "Ge6–O8", "group": "OH", "length_ang": 1.811, "bond_order": 0.7, "charge": -0.85, "hydrogen_bonds_accepted": 1, "angle_from_the_leaving_atom": 87}, {"atoms": "Ge6–O9", "group": "OH", "length_ang": 1.809, "bond_order": 0.7, "charge": -0.85, "hydrogen_bonds_accepted": 1, "angle_from_the_leaving_atom": 86}, {"atoms": "Ge6–F10", "group": "F", "length_ang": 1.856, "bond_order": 0.5, "charge": -0.64, "hydrogen_bonds_accepted": 0, "angle_from_the_leaving_atom": 174}]}, {"point": "saddle 3", "what": "Between the two ends of its descents, Ge6–N5 breaks.", "unstable_mode_per_cm": "91i", "that_mode_mostly_changes": ["N5–Ge6"], "free_energy_at_25_C_kJ_per_mol": {"ωB97M-V": 15.9, "PBE0-D3(BJ)": 14.7, "r²SCAN-D4": -2.2, "LC-ωPBE-D3(BJ)": 28.1, "ωB97M-V in C-PCM": 10.1}, "energy_without_thermal_terms_by_ωB97M-V_kJ_per_mol": -83.0, "centre": "Ge6", "centre's_charge": 1.81, "centre's_neighbours": [{"atoms": "Ge6–N5", "group": "NH₂(Ge), which leaves", "length_ang": 2.954, "bond_order": 0.07, "charge": -0.97, "hydrogen_bonds_accepted": 0}, {"atoms": "Ge6–O7", "group": "OH", "length_ang": 1.756, "bond_order": 0.82, "charge": -0.89, "hydrogen_bonds_accepted": 0, "angle_from_the_leaving_atom": 79}, {"atoms": "Ge6–O8", "group": "OH", "length_ang": 1.767, "bond_order": 0.79, "charge": -0.86, "hydrogen_bonds_accepted": 1, "angle_from_the_leaving_atom": 87}, {"atoms": "Ge6–O9", "group": "OH", "length_ang": 1.773, "bond_order": 0.78, "charge": -0.86, "hydrogen_bonds_accepted": 0, "angle_from_the_leaving_atom": 73}, {"atoms": "Ge6–F10", "group": "F", "length_ang": 1.77, "bond_order": 0.6, "charge": -0.59, "hydrogen_bonds_accepted": 0, "angle_from_the_leaving_atom": 171}]}, {"point": "the products' complex", "molecules": "GeH₄O₄F⁻ + GeH₆NO₃⁺ + F⁻ + 2 H₂O", "free_energy_at_25_C_kJ_per_mol": {"ωB97M-V": -2.4, "PBE0-D3(BJ)": -4.2, "r²SCAN-D4": -26.3, "LC-ωPBE-D3(BJ)": 5.3, "ωB97M-V in C-PCM": -9.1}, "energy_without_thermal_terms_by_ωB97M-V_kJ_per_mol": -104.2, "centre": "Ge6", "centre's_charge": 1.75, "centre's_neighbours": [{"atoms": "Ge6–N5", "group": "NH₃(Ge), which leaves", "length_ang": 4.397, "bond_order": 0, "charge": -0.78, "hydrogen_bonds_accepted": 0}, {"atoms": "Ge6–O7", "group": "OH", "length_ang": 1.808, "bond_order": 0.7, "charge": -0.86, "hydrogen_bonds_accepted": 1}, {"atoms": "Ge6–O8", "group": "OH", "length_ang": 1.812, "bond_order": 0.71, "charge": -0.9, "hydrogen_bonds_accepted": 0}, {"atoms": "Ge6–O9", "group": "OH", "length_ang": 1.823, "bond_order": 0.67, "charge": -0.85, "hydrogen_bonds_accepted": 1}, {"atoms": "Ge6–F10", "group": "F", "length_ang": 1.874, "bond_order": 0.47, "charge": -0.66, "hydrogen_bonds_accepted": 0}, {"atoms": "Ge6–O12", "group": "OH", "length_ang": 1.876, "bond_order": 0.59, "charge": -0.9, "hydrogen_bonds_accepted": 1}]}], "barrier": {"at_25_C_kJ_per_mol": {"ωB97M-V": 32.6, "PBE0-D3(BJ)": 28.0, "r²SCAN-D4": 27.8, "LC-ωPBE-D3(BJ)": 37.9, "ωB97M-V in C-PCM": 38.4}, "range_over_the_methods_kJ_per_mol": 10.6, "that_range_as_percent_of_ωB97M-V's_barrier": 32, "by_ωB97M-V_it_runs": "from the separate reactants to saddle 2", "its_parts_by_ωB97M-V_kJ_per_mol": {"energy_in_a_vacuum": -148.9, "the_continuum": 88.8, "zero_point_energy": 17.8, "thermal_enthalpy": -13.5, "minus_T_times_entropy": 88.4}, "the_same_rise_by_the_structures'_B3LYP-D4_kJ_per_mol": 25.6}, "rates": [{"celsius": 25, "barrier_by_ωB97M-V_kJ_per_mol": 32.6, "log10_of_the_rate_per_second_with_1_mol_per_L_of_etchant": {"ωB97M-V": 7.1, "PBE0-D3(BJ)": 7.9, "r²SCAN-D4": 7.9, "LC-ωPBE-D3(BJ)": 6.2, "ωB97M-V in C-PCM": 6.1}, "log10_of_the_dilute_rate_constant_from_the_separate_reactants_by_ωB97M-V_L_per_mol_s": 7.1}, {"celsius": 80, "barrier_by_ωB97M-V_kJ_per_mol": 48.0, "log10_of_the_rate_per_second_with_1_mol_per_L_of_etchant": {"ωB97M-V": 5.8, "PBE0-D3(BJ)": 6.7, "r²SCAN-D4": 8.3, "LC-ωPBE-D3(BJ)": 5.0, "ωB97M-V in C-PCM": 4.9}}], "another_path": {"mechanism": "associative: the centre takes a new group, and the bond breaks afterwards", "points": ["the reactants' complex", {"point": "saddle 4", "what": "Between the two ends of its descents, Ge6–F10 forms.", "unstable_mode_per_cm": "128i", "that_mode_mostly_changes": ["Ge6–F10"], "free_energy_at_25_C_kJ_per_mol": {"ωB97M-V": 38.1, "PBE0-D3(BJ)": 32.4, "r²SCAN-D4": 15.4, "LC-ωPBE-D3(BJ)": 45.4, "ωB97M-V in C-PCM": 37.6}, "energy_without_thermal_terms_by_ωB97M-V_kJ_per_mol": -65.9, "centre": "Ge6", "centre's_charge": 1.74, "centre's_neighbours": [{"atoms": "Ge6–N5", "group": "NH₂(Ge), which leaves", "length_ang": 1.939, "bond_order": 0.59, "charge": -0.91, "hydrogen_bonds_accepted": 0}, {"atoms": "Ge6–O7", "group": "OH", "length_ang": 1.769, "bond_order": 0.81, "charge": -0.86, "hydrogen_bonds_accepted": 0, "angle_from_the_leaving_atom": 113}, {"atoms": "Ge6–O8", "group": "OH", "length_ang": 1.767, "bond_order": 0.81, "charge": -0.9, "hydrogen_bonds_accepted": 0, "angle_from_the_leaving_atom": 104}, {"atoms": "Ge6–O9", "group": "OH", "length_ang": 1.781, "bond_order": 0.76, "charge": -0.84, "hydrogen_bonds_accepted": 1, "angle_from_the_leaving_atom": 109}, {"atoms": "Ge6–F10", "group": "F", "length_ang": 2.503, "bond_order": 0.13, "charge": -0.72, "hydrogen_bonds_accepted": 1, "angle_from_the_leaving_atom": 85}]}, "intermediate 2", "saddle 3", "the products' complex"], "barrier_at_25_C_kJ_per_mol": {"ωB97M-V": 38.1, "PBE0-D3(BJ)": 32.4, "r²SCAN-D4": 27.8, "LC-ωPBE-D3(BJ)": 45.4, "ωB97M-V in C-PCM": 38.4}}, "net_reaction": {"about": "That bond's reaction with the neutral reagent, between separate molecules in the continuum with no explicit water, each at 1 mol/L but for water, which is pure. Against eight measured equilibria, ωB97M-V's net reactions are 28 kJ/mol (109%) too favourable for the four in which HF replaces a borate's OH, and 6 (47%) off on average for the rest. Against the NBS tables (Wagman et al., J. Phys. Chem. Ref. Data 11, Suppl. 2, 1982), ωB97M-V in SMD hydrates a lone HF 14 kJ/mol (43%) too weakly, and a water 4 kJ/mol (16%) too strongly, which by itself makes the side with HF too high.", "smiles": "F + [OH][Ge]([OH])([OH])[NH][Ge]([OH])([OH])[OH] >> [NH2][Ge]([OH])([OH])[OH] + [OH][Ge]([OH])([OH])[F]", "free_energy_at_25_C_kJ_per_mol": {"ωB97M-V": -44.5, "PBE0-D3(BJ)": -40.9, "r²SCAN-D4": -48.9, "LC-ωPBE-D3(BJ)": -41.1, "CCSD(T)": -39.2, "ωB97M-V in C-PCM": -42.0}, "energy_without_thermal_terms_by_ωB97M-V_kJ_per_mol": -29.2}, "other_saddles_or_held_points": {"about": "These are the structures' own B3LYP-D4 energies, with no thermal terms, above the reactants' complex. None is on the paths above.", "list": [{"between": ["intermediate 2", "an adduct"], "is_a_saddle": true, "energy_kJ_per_mol": 22.1, "changing_bonds_ang": ["Ge–O 2.88"]}, {"between": ["the products' complex", "an adduct"], "is_a_saddle": true, "energy_kJ_per_mol": 40.5, "changing_bonds_ang": ["N–Ge 3.33", "F–H 1.04", "O–H 1.34"]}]}, "starts_in_the_search": 10177, "series": ["M(OH)₃–NHM(OH)₃, in which what changes is the element M", "Ge(OH)₃–NHGe(OH)₃ with each etchant"], "structures_ang": {"the separate cluster": ["O 1.859 0.917 -0.217", "Ge 1.370 -0.513 0.744", "O 1.981 -0.471 2.413", "O 2.193 -1.984 0.176", "N -0.439 -0.484 0.628", "Ge -1.509 0.432 -0.521", "O -0.510 1.445 -1.589", "O -2.588 -0.574 -1.525", "O -2.645 1.405 0.446", "H 2.781 0.889 -0.519", "H 1.577 0.241 2.935", "H 1.927 -2.224 -0.727", "H -0.925 -1.120 1.261", "H 0.423 1.443 -1.276", "H -2.097 -1.132 -2.151", "H -3.398 1.728 -0.077"], "the reactants' complex": ["O 0.758 -2.396 1.911", "Ge -0.512 -1.769 0.889", "O -2.008 -2.345 1.640", "O -0.321 -2.240 -0.802", "N -0.558 0.160 0.957", "Ge 0.952 1.262 0.423", "O 2.280 0.959 1.527", "O 0.466 2.933 0.621", "O 1.294 0.882 -1.271", "F 3.038 -1.461 1.300", "F -2.577 0.892 -0.544", "O -1.844 3.359 -0.639", "O -1.100 -0.238 -2.382", "O 2.449 -1.538 -1.268", "H 1.680 -2.048 1.671", "H -2.796 -2.156 1.104", "H -0.669 -1.543 -1.440", "H -0.778 0.416 1.930", "H 2.624 0.010 1.458", "H -0.396 3.145 0.153", "H 1.790 0.013 -1.343", "H -2.464 3.890 -0.117", "H -2.206 2.425 -0.615", "H -1.409 0.472 0.374", "H -0.272 0.254 -2.204", "H -1.754 0.202 -1.775", "H 1.580 -1.986 -1.236", "H 2.754 -1.552 -0.321"], "saddle 1": ["O -1.505 -1.828 -2.281", "Ge -0.177 -0.919 -1.532", "O -0.181 0.682 -2.303", "O 1.341 -1.814 -1.871", "N -0.222 -0.840 0.285", "Ge -0.872 0.475 1.346", "O 0.155 1.954 1.453", "O -2.306 1.008 0.375", "O -1.655 0.049 2.892", "F 3.107 -0.439 1.984", "F 0.947 -0.393 2.756", "O 3.328 -0.122 -0.709", "O 1.682 2.104 -0.914", "O -3.737 -0.822 -1.068", "H -2.371 -1.533 -1.892", "H 2.325 1.357 -0.836", "H 1.472 -1.999 -2.816", "H 0.474 -1.427 0.742", "H -0.393 2.757 1.462", "H -2.816 1.718 0.795", "H -0.961 -0.253 3.504", "H 2.090 -0.411 2.349", "H 3.260 -0.292 0.256", "H 2.736 -0.783 -1.125", "H -3.275 -0.161 -0.495", "H 1.211 2.110 -0.052", "H -4.138 -1.453 -0.451", "H 0.481 1.276 -1.855"], "intermediate 1": ["O 1.640 -1.789 0.146", "Ge 1.094 -0.767 -1.206", "O 2.575 -0.246 -2.038", "O 0.157 -1.746 -2.390", "N -0.068 0.552 -0.759", "Ge -0.309 1.369 0.860", "O -0.617 0.392 2.359", "O -2.188 1.544 0.532", "O -0.196 3.158 1.063", "F 1.573 1.241 1.225", "F -3.538 -0.202 -0.316", "O -2.114 -2.479 -0.800", "O 3.531 1.827 -0.508", "O -0.645 -2.331 1.557", "H 0.865 -2.046 0.713", "H 2.991 0.519 -1.563", "H 0.658 -2.499 -2.741", "H -0.912 0.530 -1.332", "H 0.212 0.297 2.855", "H -2.656 2.024 1.232", "H 0.713 3.403 1.294", "H -2.921 0.583 0.085", "H -1.407 -2.266 -1.444", "H -2.634 -1.652 -0.705", "H 3.358 2.694 -0.906", "H 2.821 1.708 0.165", "H -0.769 -1.408 1.867", "H -1.217 -2.411 0.755"], "saddle 2": ["O 3.105 -0.005 0.114", "Ge 1.507 0.710 0.396", "O 0.960 0.446 2.060", "O 1.689 2.460 0.162", "N 0.286 -0.029 -0.830", "Ge -0.976 1.175 -1.595", "O -1.640 1.553 0.113", "O -2.591 0.618 -2.170", "O -0.366 2.883 -1.764", "F -0.278 0.783 -3.310", "F 0.690 -2.141 2.313", "O -2.926 -0.504 1.233", "O -0.863 -1.925 0.380", "O 2.989 -2.523 1.138", "H 3.143 -0.932 0.476", "H 0.852 -0.530 2.243", "H 1.036 2.803 -0.490", "H 0.826 -0.453 -1.592", "H -2.155 2.374 0.120", "H -2.526 0.348 -3.100", "H 0.040 3.003 -2.638", "H -0.259 -2.082 1.196", "H -3.751 -0.658 0.749", "H -2.528 0.315 0.822", "H -0.340 -1.051 -0.205", "H -1.707 -1.506 0.729", "H 3.657 -2.698 1.817", "H 2.127 -2.436 1.633"], "intermediate 2": ["O 1.403 2.182 0.430", "Ge 1.181 0.780 1.485", "O 0.651 1.311 3.085", "O 2.665 -0.135 1.750", "N -0.165 -0.336 0.733", "Ge -2.108 0.337 0.554", "O -1.810 1.397 -0.845", "O -1.929 0.987 2.235", "O -2.556 -1.396 0.296", "F -3.897 0.828 0.548", "F 1.023 -1.167 -1.713", "O 3.335 -1.325 -0.559", "O 0.688 1.337 -2.034", "O -1.208 -2.614 -1.884", "H 1.225 1.961 -0.521", "H -0.334 1.345 3.058", "H 2.978 -0.565 0.902", "H -0.220 -1.179 1.319", "H -0.912 1.355 -1.250", "H -2.748 1.421 2.523", "H -3.518 -1.474 0.193", "H 0.183 -0.671 -0.191", "H 3.953 -0.795 -1.084", "H 2.465 -1.279 -1.049", "H 0.875 0.352 -2.048", "H 0.853 1.683 -2.923", "H -1.716 -2.230 -1.139", "H -0.359 -2.111 -1.870"], "saddle 3": ["O 1.729 -0.751 0.314", "Ge 0.423 -1.920 -0.008", "O 1.083 -3.247 -0.993", "O -0.160 -2.661 1.514", "N -0.927 -1.048 -0.863", "Ge -0.027 1.277 -2.447", "O -1.554 1.865 -1.809", "O 1.352 1.375 -1.346", "O -0.072 -0.110 -3.551", "F 0.384 2.541 -3.616", "F -1.831 1.236 0.666", "O -1.315 -0.318 2.774", "O 0.357 2.697 1.030", "O 1.317 0.615 2.578", "H 1.616 -0.281 1.195", "H 1.416 -2.940 -1.853", "H 1.088 1.458 2.114", "H -1.374 -0.355 -0.245", "H -1.689 1.636 -0.836", "H 1.512 0.568 -0.786", "H -0.357 -0.882 -3.029", "H -0.502 2.207 0.943", "H -1.071 -1.192 2.410", "H -1.556 0.231 1.985", "H 0.824 2.452 0.206", "H -1.647 -1.681 -1.220", "H 0.428 0.257 2.813", "H 0.553 -3.031 2.061"], "the products' complex": ["O -3.226 1.210 2.379", "Ge -1.987 0.285 1.525", "O -0.392 0.572 2.212", "O -2.544 -1.374 1.512", "N -1.914 0.907 -0.299", "Ge 2.289 -0.380 -0.406", "O 1.177 -1.057 0.848", "O 3.951 -1.093 -0.515", "O 1.831 1.112 -1.349", "F 2.906 0.802 0.911", "F -0.803 -2.743 0.328", "O 1.679 -1.421 -1.842", "O -1.065 -1.284 -1.838", "O 0.058 2.919 -0.403", "H -2.960 2.126 2.562", "H 0.284 -0.003 1.738", "H -1.860 -1.981 1.055", "H -1.250 1.717 -0.371", "H 0.516 -1.729 0.529", "H 4.517 -0.693 0.163", "H 1.477 0.848 -2.213", "H -0.092 -1.238 -2.000", "H -2.839 1.206 -0.630", "H 1.852 -2.364 -1.702", "H -1.572 0.134 -0.933", "H 0.294 3.143 0.510", "H -1.092 -1.913 -1.070", "H 0.766 2.293 -0.704"], "saddle 4": ["O 1.626 -2.493 1.754", "Ge 0.241 -1.896 0.852", "O -1.193 -2.522 1.664", "O 0.312 -2.313 -0.858", "N 0.145 0.035 1.003", "Ge 1.582 1.239 0.505", "O 2.804 1.401 1.774", "O 0.832 2.837 0.569", "O 2.017 0.954 -1.198", "F 2.996 -0.827 0.459", "F -2.015 0.601 -0.521", "O -3.312 -1.481 0.371", "O -0.324 -0.207 -2.396", "O -1.383 3.087 -0.947", "H 2.385 -1.959 1.371", "H -2.023 -2.208 1.204", "H 0.063 -1.560 -1.469", "H -0.083 0.243 1.986", "H 3.326 0.575 1.722", "H 0.045 2.943 -0.033", "H 2.567 0.144 -1.185", "H -2.873 -0.676 -0.016", "H -3.578 -2.018 -0.391", "H -0.710 0.330 0.448", "H 0.468 0.316 -2.157", "H -1.027 0.132 -1.787", "H -1.183 3.172 -1.892", "H -1.705 2.153 -0.832"]}, "run_times": ["search by a learned potential (OrbMol-v2) plus a model of solvation (28 atoms): 721 s on 32 vCPUs (Intel Xeon).", "convergence of saddles, with the descents to their ends, by B3LYP-D4 in C-PCM water, in PySCF, 6 runs (28 atoms): 629 to 1,436 s each on 16 vCPUs (AMD EPYC, Intel Xeon).", "relaxation of the lowest candidates by B3LYP-D4 in C-PCM water, in PySCF, 4 runs (28 atoms): 471 to 599 s each on 16 vCPUs (AMD EPYC).", "vibrations by B3LYP-D4 in C-PCM water, in PySCF, 8 runs (28 atoms): 722 to 1,088 s each on 32 vCPUs (AMD EPYC, Intel Xeon).", "search by a learned potential (OrbMol-v2) plus a model of solvation, 2 runs (12 to 16 atoms): 162 to 333 s each on 16 vCPUs (AMD EPYC).", "relaxation of the lowest candidates by B3LYP-D4 in C-PCM water, in PySCF (16 atoms): 223 s on 8 vCPUs (AMD EPYC).", "vibrations by B3LYP-D4 in C-PCM water, in PySCF (16 atoms): 286 s on 16 vCPUs (AMD EPYC).", "relaxation of the lowest candidates by B3LYP-D4 in C-PCM water, in PySCF, 4 runs (2 to 12 atoms): 12 to 105 s each on 4 vCPUs (AMD EPYC).", "vibrations by B3LYP-D4 in C-PCM water, in PySCF, 4 runs (2 to 12 atoms): 7 to 189 s each on 4 vCPUs (AMD EPYC).", "search by a learned potential (OrbMol-v2) plus a model of solvation, 3 runs (2 to 10 atoms): 11 to 231 s each on 4 vCPUs (AMD EPYC).", "def2-TZVPD single points in PySCF, in four functionals in SMD water, and in ωB97M-V also in C-PCM and a vacuum, 8 runs (28 atoms): 812 to 1,025 s each on 8 vCPUs (AMD EPYC).", "def2-TZVPD single points in PySCF, in four functionals in SMD water, and in ωB97M-V also in C-PCM and a vacuum, 5 runs (2 to 16 atoms): 11 to 407 s each on 4 vCPUs (AMD EPYC, Intel Xeon)."]}